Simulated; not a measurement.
{"subject": "Segregation of Ti in place of Al to the coincidence interface of NiAl(110) with Ta-terminated WC-type TaN(0001)", "series": ["Guests in place of Al at the coincidence interface of NiAl(110) with Ta-terminated WC-type TaN(0001), in which the guest changes", "Ti in place of Al at the interfaces of NiAl (CsCl type), in which the other material or the faces that meet changes"], "method": "Plane-wave PAW r²SCAN, at a cutoff of 510 eV, with no spin–orbit coupling, zero-point energy or entropy. The periodic cell has 296 sites and one guest for every 1.51 nm² of the interface, 11.8 Å from its images. Its size is fixed, and its second interface, whose atoms are held, is 12.5 Å away across the NiAl. The learned potential PET-MAD proposed forms at the interface from 102 starts. r²SCAN relaxed 16 of those forms, mostly the likeliest to be lowest. The perfect crystal, in a cell of 128 sites, was searched likewise. Throughout, the perfect crystal included, the guest replaces one Al atom. It may prefer another sort of site, which isn't compared here. A guest beside a vacancy wasn't tried, and a large one may lie lower there. Nor was it tried on the sites of the TaN or inside that, where it may lie lower. Relaxations ran to 0.015 eV/Å, looser than the program's default, on 3 k-points with a Gaussian smearing of 0.25 eV. Each energy is a single point on 17 k-points, at a smearing of 0.15 eV, with a search for lower electronic states, extrapolated to no smearing. In those the program solves a few k-points and interpolates to the rest, which isn't its default, and the search's trials take a coarser mesh. The other cells' meshes are about as dense. The other methods are such single points on r²SCAN's lowest structures, scaled to their own volume of NiAl: PBEsol (480 eV, lengths × 0.9993) and RPBE (480 eV, lengths × 1.0186). Neighbours are an element's atoms up to 1.25 times as far as its nearest. A Bader charge is left out where the program warned that the basins are ill-defined. A segregation energy is a form's energy less that of the guest's lowest form in the perfect crystal, so a negative one means that the interface binds it. Whether the guest would dissolve or precipitate isn't tested.", "known_errors": "In our tests on 6 cases at interfaces, twice the area moved the lowest segregation energy by 0.04 eV on average (8% of the mean size, and at most 0.11 eV), and the change in the work of separation by 0.07 eV on average (8% of the mean size, and at most 0.18 eV). Harder searches on other potentials found a form over 0.05 eV lower, in the bulk or at the interface, in none of 20 random cases, and on the faces in 4 of 20. None of those tests had a compound wire or SiO2. ", "lab_check": "Too few measurements could be compared to pass or fail our segregation energies at interfaces. Against the only one, a loosely measured enthalpy at Al's interface with Al₂O₃, r²SCAN bound the guest too weakly, by 57% of the measured size.", "clean_interface": {"method": "r²SCAN", "surface_cells_of_wire_and_partner": [13, 20], "angle_between_their_shortest_lattice_vectors_deg": 16.1, "wire_strain_percent": 0, "partner_principal_strains_percent": [1.5, -0.6], "wire_thickness_A": 12.5, "partner_thickness_A": 11.0, "wire_atoms_in_a_full_layer": 26, "wire_atoms_added_at_the_interface": 0, "wires_outer_layers": [{"atoms": 26, "spacing_from_the_partners_first_layer_A": 2.31}], "pairs_across_the_interface": {"Al-N": {"shortest_A": 3.79}, "Al-Ta": {"shortest_A": 2.63, "within_3.49_A": {"pairs_per_nm2": 24.5, "mean_A": 2.92}}, "Ni-N": {"shortest_A": 3.62}, "Ni-Ta": {"shortest_A": 2.47, "within_3.53_A": {"pairs_per_nm2": 26.5, "mean_A": 2.9}}}, "work_of_separation_J_m2": 4.13, "work_of_parting_one_layer_within_the_wire_J_m2": 3.11, "found_by": "learned potentials' searches over translations and the number of the wire's formula units, with the lowest forms relaxed in r²SCAN. The orientation and termination were chosen, and the interface was kept sharp."}, "in_the_perfect_crystal": [{"form": "in place of Al", "r²SCAN": {"site_without_the_guest": {"neighbours": "8 Ni at a mean 2.48 Å and 6 Al at a mean 2.86 Å", "Voronoi_volume_A3": 11.7}, "guest_to_neighbours_A": {"Ni": [2.49, 2.49, 2.49, 2.49, 2.49, 2.49, 2.49, 2.49], "Al": [2.88, 2.88, 2.88, 2.88, 2.88, 2.88]}, "guest_Voronoi_volume_A3": 11.9, "largest_move_of_the_host_A": 0.02, "guest_Bader_charge_e": 1.41}}], "at_the_interface": [{"form": "in place of Al, 3.1 Å from the plane", "such_places_per_nm2": 0.66, "r²SCAN": {"site_without_the_guest": {"neighbours": "8 Ni at a mean 2.50 Å and 6 Al at a mean 2.89 Å", "Voronoi_volume_A3": 12.0}, "guest_to_neighbours_A": {"Ni": [2.41, 2.48, 2.49, 2.51, 2.52, 2.52, 2.53, 2.58], "Al": [2.85, 2.89, 2.89, 2.92, 2.93, 2.98]}, "guest_Voronoi_volume_A3": 12.2, "largest_move_of_the_host_A": 0.04, "segregation_energy_eV": -0.16}}, {"form": "in place of Al, 3.1 Å from the plane", "such_places_per_nm2": 0.66, "r²SCAN": {"site_without_the_guest": {"neighbours": "8 Ni at a mean 2.50 Å and 6 Al at a mean 2.90 Å", "Voronoi_volume_A3": 12.0}, "guest_to_neighbours_A": {"Ni": [2.43, 2.48, 2.49, 2.5, 2.51, 2.52, 2.54, 2.55], "Al": [2.87, 2.88, 2.91, 2.92, 2.94, 2.97]}, "guest_Voronoi_volume_A3": 12.1, "largest_move_of_the_host_A": 0.06, "segregation_energy_eV": -0.11}}, {"form": "in place of Al, 3.2 Å from the plane", "such_places_per_nm2": 0.66, "r²SCAN": {"site_without_the_guest": {"neighbours": "8 Ni at a mean 2.51 Å and 6 Al at a mean 2.85 Å", "Voronoi_volume_A3": 12.0}, "guest_to_neighbours_A": {"Ni": [2.45, 2.45, 2.47, 2.49, 2.5, 2.55, 2.57, 2.64], "Al": [2.71, 2.79, 2.89, 2.92, 2.96, 2.97]}, "guest_Voronoi_volume_A3": 12.2, "largest_move_of_the_host_A": 0.09, "segregation_energy_eV": -0.1}}, {"form": "in place of Al, 3.2 Å from the plane", "such_places_per_nm2": 0.66, "r²SCAN": {"site_without_the_guest": {"neighbours": "8 Ni at a mean 2.47 Å and 6 Al at a mean 2.89 Å", "Voronoi_volume_A3": 11.7}, "guest_to_neighbours_A": {"Ni": [2.42, 2.45, 2.47, 2.48, 2.48, 2.48, 2.53, 2.56], "Al": [2.83, 2.83, 2.87, 2.88, 2.97, 3.09]}, "guest_Voronoi_volume_A3": 11.9, "largest_move_of_the_host_A": 0.05, "segregation_energy_eV": -0.09}}, {"form": "in place of Al, 3.2 Å from the plane", "such_places_per_nm2": 0.66, "r²SCAN": {"site_without_the_guest": {"neighbours": "8 Ni at a mean 2.49 Å and 6 Al at a mean 2.90 Å", "Voronoi_volume_A3": 11.9}, "guest_to_neighbours_A": {"Ni": [2.44, 2.47, 2.48, 2.49, 2.5, 2.53, 2.53, 2.56], "Al": [2.81, 2.83, 2.83, 2.91, 3.01, 3.12]}, "guest_Voronoi_volume_A3": 12.1, "largest_move_of_the_host_A": 0.06, "segregation_energy_eV": -0.08}}, {"form": "in place of Al, 3.2 Å from the plane", "such_places_per_nm2": 0.66, "r²SCAN": {"site_without_the_guest": {"neighbours": "8 Ni at a mean 2.48 Å and 6 Al at a mean 2.87 Å", "Voronoi_volume_A3": 11.7}, "guest_to_neighbours_A": {"Ni": [2.44, 2.48, 2.48, 2.5, 2.5, 2.5, 2.53, 2.54], "Al": [2.79, 2.84, 2.87, 2.88, 2.97, 2.98]}, "guest_Voronoi_volume_A3": 12.0, "largest_move_of_the_host_A": 0.09, "segregation_energy_eV": -0.06}}, {"form": "in place of Al, 1.1 Å from the plane (the roomiest site)", "such_places_per_nm2": 0.66, "r²SCAN": {"site_without_the_guest": {"neighbours": "6 Ni at a mean 2.53 Å, 4 Al at a mean 2.92 Å and 3 Ta at a mean 2.93 Å", "Voronoi_volume_A3": 13.6}, "guest_to_neighbours_A": {"Ni": [2.48, 2.5, 2.54, 2.54, 2.58, 2.61], "Ta": [2.65, 2.92, 3.29], "Al": [2.72, 2.88, 2.99, 3.13]}, "guest_Voronoi_volume_A3": 13.8, "largest_move_of_the_host_A": 0.06, "segregation_energy_eV": -0.03}}, {"form": "in place of Al, 1.5 Å from the plane (the tightest site)", "such_places_per_nm2": 0.66, "r²SCAN": {"site_without_the_guest": {"neighbours": "6 Ni at a mean 2.37 Å, 1 Ta at a mean 2.63 Å and 4 Al at a mean 2.77 Å", "Voronoi_volume_A3": 11.6}, "guest_to_neighbours_A": {"Ni": [2.37, 2.38, 2.4, 2.41, 2.43, 2.44], "Ta": [2.59], "Al": [2.76, 2.79, 2.85, 2.93]}, "guest_Voronoi_volume_A3": 12.1, "largest_move_of_the_host_A": 0.12, "guest_Bader_charge_e": 1.18, "segregation_energy_eV": 0.29}}], "lowest_form": {"segregation_energy_eV": {"r²SCAN": -0.16, "PBEsol": -0.15, "RPBE": -0.15}, "agreement": "The methods agree on the sign. In r²SCAN, PBEsol and RPBE the interface binds the guest. They span 0.01 eV, or 6% of the largest."}, "cohesion": {"method": "The cell is parted between its two materials by 13 Å of vacuum, with a dipole correction, and relaxed. The change in the work of separation is the guest's energy on the faces less that in its lowest form at the interface (Rice and Wang's measure), so a positive one strengthens it and a negative one embrittles it. This is ideal brittle parting, with no plasticity, and it matters only as far as the guest gathers there. r²SCAN relaxed 2 of the potential's forms on the faces. The two materials stay joined at the cell's second interface.", "lab_check": "This sort missed its lab check, of the sign of a guest's effect on adhesion. With the guest in the lowest form that counted on either face, r²SCAN (in some cases r²SCAN+rVV10) had the right sign in 12 of 13 cases where it lowers a measured adhesion, and in 6 of 11 where it raises one (3 of 11 before we found values on oxides' faces unsound, and stopped counting them). With the guest kept on the wire's face those were 9 of 13 and 9 of 11. Most of the measurements are loose, and a bare face can be far more reactive than a real one.", "doubts": ["Some of these results are doubtful; see the notes after them."], "with_the_guest_on_the_face_of_the_wire": {"form": "in place of Al, 2.0 Å beneath the outermost plane of the face of NiAl", "r²SCAN": {"site_without_the_guest": {"neighbours": "8 Ni at a mean 2.46 Å and 6 Al at a mean 2.88 Å", "Voronoi_volume_A3": 11.6}, "guest_to_neighbours_A": {"Ni": [2.38, 2.38, 2.49, 2.5, 2.5, 2.5, 2.53, 2.54], "Al": [2.88, 2.89, 2.9, 2.9, 2.91, 2.91]}, "guest_Voronoi_volume_A3": 11.8, "largest_move_of_the_host_A": 0.06, "guest_Bader_charge_e": 1.4, "change_in_work_function_eV": 0.0, "segregation_energy_eV": -0.22}, "change_in_work_of_separation_eV_per_guest": {"r²SCAN": -0.06, "PBEsol": -0.06, "RPBE": -0.04}, "at_this_coverage": {"r²SCAN": {"J_m2": -0.01, "percent_of_the_clean_work": -0.2}}, "agreement": "In r²SCAN and PBEsol it lowers the work of this parting, which may not be the easiest. In RPBE the value is within 0.05 eV of zero. They span 0.02 eV, or 33% of the largest."}, "with_the_guest_on_the_face_of_the_other_material": "No form there counted, so there's no value, though that parting may be the easier one.", "notes_on_the_results": {"doubts": ["In r²SCAN, on the faces, the cell without the guest is magnetic, which may be an artefact.", "The clean NiAl parts more easily within itself, so this isn't where the joint would break, and its own atoms may also gain by staying on the other face."]}}, "structure": {"about": "The lowest form at the interface, relaxed in r²SCAN, in Å, from the guest outwards. The interface is normal to z.", "cell": [[-8.591, 8.099, 0.0], [-5.727, -12.149, 0.0], [-0.058, 0.435, 23.472]], "atoms": "Ti 0.00 0.00 0.00; Ni -1.31 -0.19 2.01; Ni 1.50 -1.97 -0.10; Ni -1.53 1.96 -0.03; Ni 1.39 0.04 -2.09; Ni 1.43 2.07 -0.05; Ni -1.51 -2.02 -0.01; Ni -1.47 -0.02 -2.06; Ni 1.57 0.17 2.05; Al -0.01 2.07 1.97; Al 2.89 0.10 -0.11; Al -0.04 -2.02 -2.08; Al -0.06 2.04 -2.08; Al 0.09 -2.18 1.96; Al -2.98 -0.06 -0.08; Al 2.90 -1.81 1.91; Al -2.97 1.65 1.96; Al 0.00 -3.96 -0.08; Al -0.10 4.00 -0.06; Al 2.83 -1.99 -2.17; Al 2.83 2.06 -2.11; Al -0.04 0.02 -4.09; Al -3.10 -1.87 1.96; Al -2.93 -2.02 -2.09; Al -2.88 2.03 -2.19; Al 3.03 2.30 1.92; Ta -0.83 0.84 4.28; Ta 1.31 -1.22 4.26; Ni -1.65 -3.86 2.02; Ni 4.26 -1.97 -0.23; Ni -1.73 3.88 2.07; Ni -4.29 2.02 -0.24; Ni 1.38 4.07 -2.06; Ni 4.38 0.30 1.86; Ni -1.51 -4.03 -2.05; Ni 1.41 -4.03 -2.13; Ni 1.34 4.11 2.07; Ni -1.49 -1.99 -4.10; Ni 1.37 2.05 -4.11; Ni 1.84 -3.91 2.08; Ni 1.38 -2.03 -4.13; Ni 4.28 0.05 -2.20; Ni 4.35 2.11 -0.16; Ni -1.51 4.09 -2.12; Ni -4.36 0.02 -2.17; Ni -1.46 2.04 -4.18; Ni -4.45 -2.06 -0.10; Al 2.89 -4.00 -0.15; Ta -1.54 -2.01 4.27; Al -2.93 4.03 -0.10; Ta 1.97 1.63 4.29; Al 2.82 0.01 -4.14; Al 2.85 4.13 -0.05; Al -2.97 -4.05 -0.04; Al -2.90 0.03 -4.16; Ni -4.86 -0.04 2.12; Ta -3.60 0.01 4.26; Ta -0.09 3.68 4.27; Al 5.70 0.04 -0.19; Al -0.08 -4.03 -4.09; Al -0.08 4.08 -4.11; N -0.33 -0.80 5.73; Al -5.81 0.00 -0.16; Ta 0.55 -4.07 4.24; Ta 4.17 -0.45 4.20; Ta -2.93 2.90 4.32; Al 0.02 -5.69 1.94; Ni -4.24 3.80 2.07; N 0.37 2.05 5.75; Al -0.30 5.84 1.88; Ni 1.35 -6.01 -0.24; Ni -1.43 -5.99 -0.05; Ni 1.32 6.06 -0.06; N 2.51 0.00 5.71; Ni -1.56 6.05 -0.19; Ni 1.40 -0.02 -6.10; Ni 4.27 4.06 -2.11; Ni 4.28 -4.03 -2.19; Ni 4.24 2.04 -4.17; Ni -1.41 0.07 -6.13; Ni 4.24 -2.03 -4.21; Ni -4.37 -4.05 -2.13; Ni -4.32 -2.00 -4.17; N -2.47 1.24 5.75; Ta 3.49 -3.26 4.25; Ni -4.33 2.05 -4.26; Al -0.07 -6.04 -2.16; Al 2.81 4.06 -4.10; Al -0.07 -2.00 -6.11; Ni -4.44 -4.19 2.04; Al -0.06 6.08 -2.16; Al -2.91 -4.04 -4.11; Al 5.72 2.05 -2.20; Al 2.82 -4.05 -4.18; Ni 4.48 4.26 1.97; Al -5.77 -2.00 -2.20; Al -0.02 2.08 -6.17; Al 5.88 2.13 1.83; Al -2.89 4.07 -4.23; Al -5.86 -2.20 1.92; N 1.80 -2.84 5.70; Ta 2.78 4.41 4.26; Ta -4.38 -2.79 4.28; N -3.18 -1.61 5.74; Al 2.81 -6.04 1.57; Ta -2.24 -4.85 4.28; N -1.06 -3.64 5.73; Ta 4.83 2.43 4.26; Al 2.79 6.06 1.95; Al 2.81 6.09 -2.08; Al 2.84 -6.05 -2.21; Al 2.76 2.01 -6.16; Al -3.11 6.05 1.81; Al -2.87 -1.94 -6.18; Al 5.68 0.01 -4.24; Al 2.78 -2.08 -6.20; Al -2.91 6.10 -2.22; Al -5.76 0.02 -4.24; N 3.22 2.83 5.74; Al -2.87 2.11 -6.25; N -1.74 4.07 5.74; Ta -0.81 0.82 7.16; Ta 1.34 -1.21 7.15; Ni 1.33 4.09 -6.05; Ni 7.15 2.02 -0.20; Ta -2.18 5.69 4.26; Ni -1.49 -4.00 -6.09; Ni 1.28 -4.08 -6.12; Ni 4.16 -0.03 -6.22; Ni 1.37 -6.04 -4.21; Ni 1.40 6.08 -4.15; Ni -1.48 -6.09 -4.14; Ni -4.28 0.05 -6.25; Ta -1.52 -2.01 7.16; Ni -1.47 6.12 -4.25; N 1.12 4.87 5.72; Ta 2.05 1.62 7.15; Ni -1.42 4.14 -6.25; N 4.68 -2.02 5.70; N -5.32 0.41 5.69; Ta -6.52 -0.79 4.25; Ta 0.69 6.52 4.27; N 5.38 0.81 5.69; Ta 2.77 -6.06 4.20; Al 0.00 -8.03 -0.13; Ta -3.67 0.02 7.15; N -4.62 3.26 5.71; Ta -0.09 3.66 7.16; Al -0.08 8.05 -0.12; N 1.09 -5.66 5.69; Al 0.14 0.07 -8.11; Ta -0.11 -6.94 4.29; Ni 1.27 -7.84 1.99; Ni -1.52 7.85 1.83; Ta 0.62 -4.04 7.13; N -3.90 -4.43 5.73; Ta -2.96 2.85 7.16; Ta 4.20 -0.40 7.12; Ni 1.40 -8.04 -2.19; Ni -1.42 -1.73 -8.15; Ni 4.30 4.01 -6.09; Ni -4.23 -4.00 -6.20; Ni 1.27 -2.25 -8.12; Ni -1.46 8.11 -2.22; Ni 4.20 -4.06 -6.25; Ta 3.48 -3.23 7.13; Al 5.65 1.96 -6.24; N -0.33 -0.81 8.60; Al -2.71 0.30 -8.22; N -6.05 -2.41 5.71; Ni -1.23 2.23 -8.28; Al 2.74 -0.19 -8.23; Al -5.70 -2.02 -6.26; Ni 1.27 2.24 -8.31; Al -0.07 -6.12 -6.22; Al 0.02 6.15 -6.23; N -1.77 -6.48 5.73; N 0.38 2.03 8.60; Ta -4.39 -2.82 7.15; Ta 2.77 4.46 7.15; Ta -2.24 -4.85 7.15; N 2.53 0.01 8.58; Ta 4.91 2.43 7.13; N -1.02 6.91 5.70; N -2.48 1.22 8.60; Al -2.85 -6.04 -6.16; Al -0.01 -8.10 -4.16; Al -0.26 -4.11 -8.14; Al -0.02 8.12 -4.22; Al 2.77 -6.11 -6.26; N 1.82 -2.82 8.58; Al -2.94 6.09 -6.27; Al 2.78 4.07 -7.87; N -3.19 -1.61 8.60; Al 0.02 4.42 -8.25; N -1.05 -3.64 8.59; Ta -2.24 5.69 7.13; Ni 3.75 1.99 -8.42; Al -2.82 -3.84 -8.22; Ni -4.18 -1.86 -8.33; Al 2.56 -4.24 -8.19; Ni 4.17 -2.17 -8.35; N 3.25 2.84 8.59; Al -2.93 4.02 -8.25; N -1.76 4.06 8.59; Ta -1.53 8.57 4.20; Ta 0.63 6.50 7.14; Ta -6.53 -0.80 7.13; Ni -4.43 2.10 -8.38; Ta 2.77 -6.06 7.11; Ta -0.09 -6.88 7.14; Al 5.52 0.15 -8.27; N 1.10 4.87 8.60; N 4.68 -2.01 8.57; Al -5.72 0.01 -8.26; Ta -0.81 0.81 10.04; N -5.34 0.42 8.57; N 5.40 0.82 8.57; Ta 1.34 -1.20 10.04; N 0.38 -8.51 5.72; N -4.63 3.25 8.58; N 1.10 -5.66 8.57; Ni -1.46 8.10 -6.29; Ta -1.52 -2.02 10.05; Ta 2.06 1.63 10.03; Ni 1.36 -8.17 -6.28; N -3.91 -4.45 8.60; Ni 1.18 -6.25 -8.37; Ni -1.62 6.27 -8.32; Ta -0.84 0.38 -10.56; Ni -1.37 -6.38 -8.37; Ni 1.86 6.21 -8.40; Ta -0.09 3.65 10.03; Ta -3.68 0.00 10.03; Ta 1.41 -1.59 -10.50; N -6.06 -2.42 8.58; Ta 0.63 -4.03 10.03; Ta -2.96 2.84 10.03; Ta 2.13 1.21 -10.56; Ta 4.20 -0.39 10.01; Ta -1.48 -2.50 -10.50; N -1.77 -6.47 8.59; Ta -0.05 3.15 -10.60; N -1.05 6.90 8.58; Ni 1.42 -10.13 -4.25; Ni -6.99 -2.22 -8.30; Ta 3.49 -3.22 10.02; Ta -2.89 2.35 -10.55; Ta -1.52 8.52 7.12; Ta -3.71 -0.44 -10.58; Ta -4.39 -2.83 10.03; Ta 2.77 4.46 10.05; Ta -2.24 -4.85 10.04; Ta 4.92 2.45 10.02; Ta 4.26 -0.80 -10.59; Al 0.12 7.96 -8.25; Ta 0.75 -4.46 -10.57; N -0.34 -0.82 11.48; Ta 2.84 4.03 -10.50; N 0.38 2.02 11.45; N 2.54 0.02 11.45; Ta -2.24 5.68 10.02; Ta 3.61 -3.65 -10.57; N -2.50 1.21 11.44; Al -0.08 -8.50 -8.27; Ta 5.05 2.01 -10.56; Ta -4.36 -3.28 -10.56; N 1.85 -2.81 11.46; Ta 0.62 6.49 10.04; Ta -6.54 -0.80 10.01; Ta -2.18 5.24 -10.58; Ta -2.18 -5.30 -10.55; Ta 2.77 -6.06 10.01; N -3.21 -1.63 11.47; N -1.04 -3.64 11.46; N 0.38 -8.50 8.57; Ta -0.09 -6.87 10.01; Ta 0.60 6.03 -10.55; N 3.27 2.84 11.47; N -1.77 4.04 11.45; Ta -6.51 -1.22 -10.58; N 1.09 4.86 11.48; N 4.69 -2.00 11.44; N -5.36 0.43 11.42; N 5.41 0.82 11.42; Ta 2.82 -6.48 -10.58; N -4.61 3.25 11.45; N 1.12 -5.65 11.42; Ta -0.01 -7.25 -10.63; N -3.93 -4.46 11.47; N -6.06 -2.42 11.45; Ta -1.53 8.52 10.01; N -1.76 -6.46 11.46; Ta -1.50 8.09 -10.57; N -1.07 6.89 11.44; N 0.39 -8.48 11.42"}, "run_times": ["relaxations with the learned potential PET-MAD, which propose the guest's sites, 3 runs (128 to 296 atoms): 47 to 690 s each on 16 vCPUs (AMD EPYC).", "r²SCAN relaxation, 2 runs (128 atoms): 128 to 346 s each on 8 vCPUs (AMD EPYC, Intel Xeon).", "r²SCAN single point, with a search for lower electronic states, in the DFT code, 3 runs (128 to 296 atoms): 36 to 715 s each on one H200.", "r²SCAN single point, with a search for lower electronic states, in the DFT code (128 atoms): 369 s on 16 vCPUs (Intel Xeon).", "PBEsol stresses of the perfect crystal, for its lattice, in the DFT code (2 atoms): 5 s on 16 vCPUs (AMD EPYC).", "PBEsol single point, with a search for lower electronic states, in the DFT code (128 atoms): 141 s on 16 vCPUs (Intel Xeon).", "PBEsol single point, with a search for lower electronic states, in the DFT code, 3 runs (128 to 296 atoms): 19 to 63 s each on one H200.", "RPBE stresses of the perfect crystal, for its lattice, in the DFT code (2 atoms): 7 s on 16 vCPUs (AMD EPYC).", "RPBE single point, with a search for lower electronic states, in the DFT code (128 atoms): 188 s on 16 vCPUs (Intel Xeon).", "RPBE single point, with a search for lower electronic states, in the DFT code, 3 runs (128 to 296 atoms): 23 to 105 s each on one H100.", "r²SCAN relaxation, 11 runs (296 atoms): 637 to 1,875 s each on 16 vCPUs (AMD EPYC, Intel Xeon).", "r²SCAN relaxation, 8 runs (296 atoms): 21 to 31 s each on one H100.", "r²SCAN single point, with a search for lower electronic states, in the DFT code, 9 runs (296 atoms): 96 to 152 s each on one H100.", "PBEsol single point, with a search for lower electronic states, in the DFT code, 2 runs (296 atoms): 45 to 59 s each on one H100.", "RPBE single point, with a search for lower electronic states, in the DFT code, 2 runs (296 atoms): 45 to 95 s each on one H200.", "r²SCAN relaxation (296 atoms): 26 s on one H200.", "r²SCAN relaxation, 2 runs (296 atoms): 524 to 557 s each on 32 vCPUs (Intel Xeon 6975P-C)."]}